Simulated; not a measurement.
{"formula": "BaMnGe2Cl8", "space_group": "P-1", "property": "magnetic ground state among collinear orders", "method": {"name": "r²SCAN+U+rVV10 (U = 1.7 eV on Mn)", "program": "dft", "known_error": "On oxides and halides with a U in our tests, it told rightly whether a magnet has a net moment or is an antiferromagnet in 158 of 184, missed measured ordered moments by 0.3 μB on average, and gave an order to 10 of 11 that really have none. Its competing phases and elements may have used any of our builds. Put on one zero, their energies agreed within 0.13 meV per atom in nine of ten, but about one magnetic run in fifty ended in another state."}, "notes": ["The moments are spins alone, and a site's is that within a sphere whose radius is about 0.4 of its atom's shortest bond.", "In our tests on five chlorides and bromides, the gap in r²SCAN with a U was up to 1.5 eV too narrow."], "caution": "Some of these results are doubtful; see the notes after them.", "structure": {"cell": {"a": 5.705, "b": 7.313, "c": 8.251, "alpha": 81.71, "beta": 84.59, "gamma": 72.38}, "sites": [["Ba", "1a", 0, 0, 0], ["Mn", "1b", 0, 0, 0.5], ["Ge", "2i", 0.4012, 0.3475, 0.6736], ["Cl", "2i", 0.0023, 0.2903, 0.6682], ["Cl", "2i", 0.2078, 0.7518, 0.7165], ["Cl", "2i", 0.3743, 0.9975, 0.3184], ["Cl", "2i", 0.3875, 0.2935, 0.9567]], "relaxed_in": "r²SCAN+U+rVV10 (U = 1.7 eV on Mn)", "starting_structure": "a calculated one from the Alexandria database"}, "values": {"magnetic_order": "ferromagnetic", "kind_of_order_is_decided_in_this_method": false, "net_moment_μB_per_formula_unit": 5.0, "magnetisation_T": 0.18, "site_moments_μB": {"Mn": 4.44}, "list_of_orders": [{"order": "spins opposed in none of the Mn–Mn pairs at 5.71 Å, all at 7.31 Å and none at 8.25 Å", "energy_meV_per_magnetic_atom": -0.1}, {"order": "spins opposed in none of the Mn–Mn pairs at 5.71 Å, all at 7.31 Å and all at 8.25 Å", "energy_meV_per_magnetic_atom": -0.1}, {"order": "spins opposed in none of the Mn–Mn pairs at 5.71 Å, none at 7.31 Å and all at 8.25 Å", "energy_meV_per_magnetic_atom": 0.0}, {"order": "parallel spins", "energy_meV_per_magnetic_atom": 0}, {"order": "spins opposed in all of the Mn–Mn pairs at 5.71 Å, all at 7.31 Å and none at 8.25 Å", "energy_meV_per_magnetic_atom": 0.0}]}, "ground_state": {"method": "r²SCAN+U+rVV10", "program": "dft", "energy_above_hull_meV_per_atom": 58}, "notes_on_the_results": {"notes": ["By their coarse meshes of k-points, the list's energies can be several meV off.", "The lowest orders that were compared lie within 1 meV per magnetic atom of each other, so in this method the crystal would order only below about 10 K, if at all, unless other pairs of spins couple more strongly.", "The magnetic order is undecided, since the lowest states are too close to rank with confidence. One of them has opposed spins and no net moment, and the values are for another.", "No state is clearly lower than this one, of those found from eight collinear starts. The list's distances and energies, per Mn, are from rougher runs with fewer k-points, on the structure relaxed from parallel spins. With the full k-points, and relaxed only where that promised a gain, the best other state lies 0.1 meV per Mn lower. That is so slight that parallel spins are shown by convention. The gap depends on the order: in r²SCAN+U+rVV10 and on the same k-points, another state, with opposed spins and no net moment, has a gap that is 0.05 eV wider. The list leaves out further states, from +0.1 up."]}}